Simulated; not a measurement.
{"formula": "Cd3PtO2(BO3)2", "space_group": "C2/m", "property": "spin–orbit splittings at the band edges", "method": {"name": "r²SCAN with spin–orbit coupling", "program": "dft", "known_error": "In our tests on 11 semiconductors with no atom heavier than tellurium, r²SCAN's split-off energies were typically 5% under the measured ones (in Carrier and Wei, arXiv:cond-mat/0403409), while its gaps are usually too narrow, and its spin splittings have had only one test against measurement (Sakano et al., arXiv:1205.3005)."}, "notes": ["The bands, and so the gap, were made self-consistent with spin–orbit coupling, with no atom moved.", "The crystal has an inversion, which with time reversal keeps every level twofold, so no band's spins are split.", "Coordinates of k are in the reciprocal axes of the conventional cell.", "The remaining notes are on the crystal's structure and ground state.", "The gap of an oxide of Zn, Cd, In or tetravalent Sn in r²SCAN is often half the real one."], "structure": {"cell": {"a": 17.605, "b": 3.277, "c": 5.648, "beta": 90.54}, "sites": [["Cd", "2a", 0, 0, 0], ["Cd", "4i", 0.186, 0, 0.6962], ["Pt", "2d", 0, 0.5, 0.5], ["B", "4i", 0.3549, 0, 0.81], ["O", "4i", 0.0539, 0, 0.6428], ["O", "4i", 0.3113, 0, 0.6098], ["O", "4i", 0.3293, 0, 0.0346], ["O", "4i", 0.4358, 0, 0.7914]], "relaxed_in": "r²SCAN", "starting_structure": "a guess, made by putting other elements into another crystal's structure, and relaxing or resizing it with learned potentials"}, "values": {"r²SCAN_gap_without_the_coupling_eV": 2.0, "r²SCAN_gap_with_the_coupling_eV": 2.05, "valence_top_at": "near k = (0.94, 0.48, 0)", "conduction_bottom_at": "near k = (0.1, 0.48, 0)", "valence_spin_splitting_meV": 0, "valence_spin_splitting_coefficient_α_eV_Å": 0, "conduction_spin_splitting_meV": 0, "conduction_spin_splitting_coefficient_α_eV_Å": 0}, "ground_state": {"method": "r²SCAN", "program": "dft", "energy_above_hull_meV_per_atom": 0, "magnetic_order": "none"}, "notes_on_the_results": {"notes": ["Without the coupling, neither edge is a threefold level that lies clear of the other bands, so no split-off energy is given."]}, "run_times": {"this_property": ["r²SCAN+SOC single point with band energies (14 atoms, 60 k-points, with a search for the band edges over many further k-points): 10 s on 16 vCPUs (AMD EPYC)."]}}